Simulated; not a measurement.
{"formula": "La3W2N6", "space_group": "I4/mmm", "property": "relaxed structure and formation energy", "method": {"name": "r²SCAN", "program": "dft", "known_error": "On compounds other than oxides and halides in our tests, it missed measured formation enthalpies by 0.06 eV per atom and volumes by 1.6% on average. Its competing phases and elements may have used any of our builds. Put on one zero, their energies agreed within 0.13 meV per atom in nine of ten, but about one magnetic run in fifty ended in another state."}, "notes": ["A learned potential took the relaxation's first steps, and DFT finished it. No distortion of lower symmetry was looked for, except any that an order of spins or orbitals brings, so the crystal may be unstable against one.", "The values with spin–orbit coupling rest on a further run, with no atom moved. All the others leave it out.", "The hull is built from a list of measured and predicted phases of these elements, in the same method. Most of those were relaxed by a learned potential and then loosely by DFT, which in a few left the potential's cell as it was.", "In our tests the cohesive energies of 22 transition metals missed by 0.4 eV per atom on average, and a compound carries its elements' errors in proportion.", "The states at the Fermi level are averaged over about 0.1 eV.", "A label such as La1 counts that element's sites, in the structure's order.", "The formation energy is relative to double hcp La, bcc W and N₂ molecules.", "Our list of phases has no other structure of this formula, so none was compared."], "caution": "Some of these results are doubtful; see the notes after them.", "structure": {"cell": {"a": 4, "c": 20.049}, "sites": [["La", "2a", 0, 0, 0], ["La", "4e", 0, 0, 0.182], ["W", "4e", 0, 0, 0.4016], ["N", "4e", 0, 0, 0.3047], ["N", "8g", 0, 0.5, 0.0881]], "relaxed_in": "r²SCAN", "before_relaxation": {"source": "a calculated one from the Open Quantum Materials Database", "space_group": "I4/mmm", "cell": {"a": 4.011, "c": 19.884}, "sites": [["La", "2a", 0, 0, 0], ["La", "4e", 0, 0, 0.1818], ["W", "4e", 0, 0, 0.402], ["N", "4e", 0, 0, 0.3037], ["N", "8g", 0, 0.5, 0.0873]]}}, "values": {"formation_energy_eV_per_atom": -1.305, "energy_above_hull_meV_per_atom": 40, "cohesive_energy_eV_per_atom": 6.44, "band_gap_eV": 0.0, "states_at_fermi_level_per_eV_per_atom": 0.36, "unenhanced_sommerfeld_coefficient_mJ_per_K2_per_mol_of_atoms": 0.84, "density_g_per_cm3": 8.99, "volume_Å3_per_atom": 14.58, "magnetic_order": "none", "formation_energy_with_spin_orbit_eV_per_atom": -1.299, "band_gap_with_spin_orbit_eV": 0.0, "states_at_fermi_level_with_spin_orbit_per_eV_per_atom": 0.35, "dimensions_of_bonding": 3, "is_polar": false, "nearest_neighbours_Å": {"W–N": 1.94, "La–N": 2.46}, "neighbours": {"La1": "8 N at 2.67 Å, 8 W at 3.45 Å and 6 La (2 at 3.65 and 4 at 4.00 Å) [distorted LaN₈ cube]", "La2": "9 N (1 at 2.46, 4 at 2.75 and 4 at 2.84 Å), 4 W at 3.29 Å and 9 La (1 at 3.65, 4 at 3.93 and 4 at 4.00 Å)", "W": "5 N (1 at 1.94 and 4 at 2.01 Å) and 8 La (4 at 3.29 and 4 at 3.45 Å)", "N1": "1 W at 1.94 Å and 5 La (1 at 2.46 and 4 at 2.84 Å)", "N2": "2 W at 2.01 Å (168° apart) and 4 La (2 at 2.67 and 2 at 2.75 Å)"}, "shortest_distances_of_other_pairs_Å": {"W–W": 3.95}, "lowest_mixture_of_other_formulas": [{"formula": "La2WN4", "space_group": "Fddd", "share_of_atoms": 0.955, "formation_energy_eV_per_atom": -1.408, "structure_is_by_analogy": true}, {"formula": "W", "share_of_atoms": 0.045}], "energy_above_that_mixture_meV_per_atom": 40}, "notes_on_the_results": {"notes": ["In a separate calculation of its elastic constants at 0 K, a strain lowered the structure's energy, so it came out mechanically unstable. These values are for it undistorted.", "Through its 8 N, La1 shares faces with 2 La, edges with 4 La and 8 W, and corners with 8 La. Through its 9 N, La2 shares faces with 5 La and 4 W, edges with 4 La, and corners with 8 La and 1 W. Through its 5 N, W shares faces with 4 La, edges with 4 La, and corners with 1 La and 4 W (W–N–W 168°).", "The relaxed crystal is itself among the listed phases, one built by analogy with a form of La₃Cr₂N₆.", "No lower state came from starting with parallel or opposed spins."]}, "run_times": {"relaxation_and_ground_state": ["The learned potential PET-MAD, first guess at the structure, which DFT may not use (11 atoms): 17 s on 4 vCPUs (AMD EPYC).", "r²SCAN single point, 8 runs (11 atoms): from 9 s (64 k-points, spin-polarised) to 19 s (243 k-points, spin-polarised, light settings) on 4 vCPUs (AMD EPYC), summing to 1.8 min.", "r²SCAN single point, 4 runs (22 atoms, 100 k-points, spin-polarised, light settings): 8 to 11 s each on 16 vCPUs (AMD EPYC), summing to 40 s.", "r²SCAN relaxation (11 atoms, 256 k-points, 7 steps): 9 s on 16 vCPUs (AMD EPYC).", "r²SCAN single point with band energies (11 atoms, 288 k-points, bands at 157 k-points): 13 s on 16 vCPUs (AMD EPYC).", "r²SCAN single point with density of states (11 atoms, 144 k-points, 1,152-point k-mesh for the density of states): 18 s on 4 vCPUs (AMD EPYC).", "r²SCAN+SOC single point with density of states (11 atoms, 144 k-points, 1,152-point k-mesh for the density of states): 20 s on 16 vCPUs (AMD EPYC).", "Together these used 31 vCPU-minutes."]}}